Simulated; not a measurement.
{"material": "amorphous SiO₂/largely crystalline HfO₂ with an oxide layer of 50% Sc and 50% Zr", "family": "dipole layers between amorphous silica and largely crystalline hafnia", "design": {"dopant": "Sc", "codopant": "Zr", "share": 50}, "added_cations_1e14_per_cm2": {"Sc": 3.63, "Zr": 3.63}, "method": "Learned potentials made this structure. NEP89 quenched the two films, and PET-MAD relaxed them, and then, with every mass set to 25 u, melted the middle of the stack at 5000 K, held it at 3200 K for 4.5 ps, cooled it to 1400 K in 9 ps and then to 100 K, and relaxed it. r²SCAN at 500 eV (PAW, Γ point, dipole correction) then relaxed it for up to 12 steps, towards 0.12 eV/Å. Atoms tagged 0 stayed where the potentials put them, and those tagged 2 moved as one body. The undoped stacks' and crystalline oxides' values were calculated beforehand in the DFT code, with the same PAW files. A threshold shift is the vacuum step of a blank, which is the same stack with a layer of HfO₂, less this stack's.", "check_against_measurements": "This method missed its check: for six elements, differences between mean shifts were 0.32 V off, where 0.25 was allowed and predicting no change gives 0.44. That supports a large change's direction, and not its size. The other quantities are unchecked. Measured with Sc alone, in other stacks: −0.05 V for a whole film of its oxide, with fixed charge taken out (Adachi et al., ECS Transactions 11(4), 157, 2007). No measured shift was compared for Zr.", "limits": "There is no silicon channel, gate metal or fixed charge, and the layer was put at the interface by hand. The potentials have no explicit long-range electrostatics. PET-MAD's energies favour large dipoles more than r²SCAN's do, so it probably exaggerates differences between layers. The slab's free faces can set its gap. The melt's height is fixed by an assumed volume for each oxide, which the added thickness mostly repeats.", "note": "This is one small glass. Its step scatters from glass to glass by 0.6 to 1.2 V, depending on the layer, so only the mean of many is a prediction. A state's shares are as the DFT code divides it among the atoms, and another division would give other shares.", "zero_of_the_shifts": "The blank only adds HfO₂ to HfO₂, which should shift nothing, yet its vacuum step lies 0.26 ± 0.05 V from that of the stack with no layer, for an unknown cause. So the zero of these shifts is unsure by about that much, and those from the blank were mostly more negative than the measured ones. This layer's mean shift is negative from the blank and positive from the stack with no layer, so the calculation doesn't show which way it moves a threshold.", "threshold_shift_of_all_cells_V": {"mean": -0.01, "standard_error": 0.059, "cells": 127, "mean_from_the_stack_with_no_layer": 0.251}, "r2SCAN": {"vacuum_step_hafnia_less_silica_eV": -2.279, "slab_gap_eV": 3.96, "highest_filled_state_shares": {"Si": 0.03, "O": 0.95, "Hf": 0.0, "Sc": 0.01, "Zr": 0.01}, "lowest_empty_state_shares": {"Si": 0.0, "O": 0.39, "Hf": 0.61, "Sc": 0.0, "Zr": 0.0}, "threshold_shift_V": 1.012, "largest_force_left_eV_per_angstrom": 0.049, "dopants": {"Sc": {"effective_coordination_number": 4.26, "oxygen_bond_angstrom": 2.028, "share_of_its_oxygens_on_Si": 0.57, "share_of_its_oxygens_on_Hf": 0.36}, "Zr": {"effective_coordination_number": 4.86, "oxygen_bond_angstrom": 2.065, "share_of_its_oxygens_on_Si": 0.29, "share_of_its_oxygens_on_Hf": 0.53}}, "Si_O_Si_bridges": 41, "oxygens_on_one_Si": 14, "O_O_bonds": 0}, "structure_from_the_learned_potentials": {"cell_angstrom": [10.5, 10.5, 29.0], "elements": "Si O Si O O O O O O Si O O Si O O O Si O O O Si O O O Si O O O O O Si O Si Si Si Si Si Si O O O O O Si Si O O O Si O O Si O Si Si O O Si O Si O O O O Si O O O O O Si O O O O Hf O O O O Hf O O Hf O Hf Hf O O O O O Hf O Hf O Hf O Hf Hf Hf O Hf O Hf O Hf O Hf O O Hf O O Hf O Hf O O O O O O Hf Hf Hf Hf O O O O Hf O O O O O O O O O Hf O O Sc O Zr Sc O Zr O O Sc O O Sc O O Zr O O O Zr O O O", "tags": "1101011001111011100000001111101011110001110010010010100110011011100100011222211212221212111121121112121222112221121122111211122112222222111122121111111111111111111111", "positions_angstrom": [[7.855, 2.887, 12.012], [7.993, 2.246, 10.511], [9.562, 9.841, 6.606], [0.92, 9.185, 16.604], [8.583, 8.67, 5.998], [8.897, 2.526, 13.159], [1.178, 1.589, 12.347], [3.155, 3.699, 8.161], [9.185, 4.072, 5.901], [3.85, 5.724, 11.644], [2.362, 0.307, 10.171], [10.452, 9.762, 11.568], [7.774, 7.875, 9.765], [2.905, 9.26, 7.893], [4.178, 8.92, 10.144], [2.664, 5.179, 15.232], [2.723, 9.332, 9.541], [1.441, 1.63, 7.596], [7.373, 2.01, 6.08], [2.531, 6.176, 7.611], [7.741, 3.559, 6.532], [5.068, 5.57, 7.89], [2.299, 7.861, 5.67], [6.284, 1.317, 8.352], [2.109, 1.687, 11.004], [1.493, 2.773, 9.937], [9.35, 8.193, 9.806], [4.058, 4.354, 19.721], [5.532, 0.54, 10.896], [8.574, 0.166, 7.623], [5.39, 9.438, 11.12], [7.752, 3.458, 8.188], [2.078, 8.826, 15.561], [6.946, 2.527, 9.26], [3.464, 4.101, 14.271], [5.17, 2.03, 11.31], [7.122, 0.737, 7.096], [2.515, 6.272, 5.993], [0.587, 4.054, 7.616], [2.346, 9.978, 14.435], [3.368, 4.539, 12.71], [3.449, 5.493, 10.067], [2.121, 0.061, 5.692], [1.067, 1.28, 6.028], [7.042, 5.876, 11.62], [4.037, 5.784, 5.516], [10.129, 0.573, 5.693], [1.517, 8.328, 10.0], [3.575, 5.255, 8.445], [0.416, 9.106, 7.117], [5.469, 5.664, 11.722], [7.108, 8.424, 6.697], [7.807, 4.492, 11.951], [5.492, 5.781, 6.33], [1.964, 9.177, 6.567], [6.814, 8.83, 10.641], [5.145, 9.184, 12.681], [1.657, 3.068, 8.333], [7.347, 8.009, 8.256], [1.313, 6.04, 15.213], [7.5, 6.324, 10.146], [6.373, 9.893, 6.537], [3.329, 7.073, 12.306], [1.769, 7.511, 14.64], [0.101, 8.355, 10.825], [0.985, 2.749, 5.318], [1.237, 5.369, 5.445], [5.646, 3.055, 10.118], [6.233, 7.219, 6.064], [6.572, 4.59, 6.004], [0.334, 4.105, 6.016], [10.434, 7.204, 11.984], [7.524, 3.502, 16.059], [2.34, 8.228, 21.861], [0.577, 3.294, 23.676], [4.088, 7.114, 22.148], [5.834, 5.708, 21.662], [9.716, 8.898, 14.355], [3.566, 8.588, 16.146], [7.593, 0.488, 23.613], [9.205, 10.049, 16.057], [4.085, 3.298, 23.674], [0.583, 0.486, 23.619], [4.082, 1.863, 22.15], [2.13, 1.42, 17.59], [0.588, 7.111, 22.154], [9.075, 5.44, 19.58], [7.58, 3.297, 23.672], [5.876, 4.311, 17.778], [7.403, 4.295, 19.836], [8.625, 6.296, 17.817], [0.471, 6.287, 16.582], [9.331, 4.447, 23.249], [0.152, 3.385, 16.013], [5.7, 5.438, 19.519], [2.327, 0.451, 21.664], [9.369, 0.104, 19.548], [1.152, 4.127, 18.918], [7.315, 2.983, 18.178], [2.33, 4.446, 23.25], [2.28, 0.513, 19.517], [5.832, 2.979, 21.854], [0.879, 8.174, 18.492], [4.081, 5.738, 23.616], [0.578, 1.861, 22.147], [4.095, 8.546, 23.676], [7.482, 8.152, 18.231], [0.535, 1.656, 19.886], [5.834, 4.448, 23.244], [7.588, 8.547, 23.674], [5.839, 8.231, 21.853], [4.134, 7.942, 18.028], [9.239, 3.849, 18.16], [9.332, 5.707, 21.669], [2.434, 5.413, 19.593], [5.572, 9.23, 18.474], [9.342, 9.699, 23.245], [9.342, 8.229, 21.861], [4.105, 1.217, 19.98], [2.449, 6.753, 18.082], [7.625, 9.616, 19.719], [0.593, 8.544, 23.682], [5.829, 6.75, 17.729], [5.982, 0.422, 19.48], [0.45, 2.585, 17.87], [7.584, 1.863, 22.143], [5.841, 9.696, 23.244], [7.574, 6.848, 20.015], [4.22, 6.963, 19.965], [5.836, 0.454, 21.662], [7.58, 5.74, 23.621], [7.588, 7.114, 22.149], [4.085, 0.488, 23.618], [2.33, 2.975, 21.864], [9.337, 0.454, 21.658], [2.325, 5.703, 21.666], [0.648, 9.628, 19.884], [4.829, 1.143, 15.27], [7.671, 1.656, 19.941], [7.689, 8.831, 16.417], [0.582, 5.736, 23.626], [2.34, 9.697, 23.25], [9.479, 1.052, 17.711], [9.331, 2.981, 21.856], [0.257, 2.656, 14.038], [0.07, 5.445, 14.294], [9.283, 7.084, 13.597], [0.559, 10.264, 13.287], [6.191, 1.426, 17.798], [6.149, 5.425, 15.913], [2.738, 9.249, 18.722], [5.196, 6.691, 14.867], [2.968, 1.171, 15.604], [4.999, 3.94, 14.852], [7.585, 6.987, 12.659], [4.166, 7.98, 13.813], [3.598, 2.16, 11.563], [2.542, 2.76, 14.501], [6.504, 2.031, 14.895], [9.474, 8.92, 18.187], [0.087, 0.926, 14.866], [8.028, 5.953, 15.141], [9.359, 5.001, 16.302], [0.442, 6.706, 19.906], [7.831, 0.72, 15.217], [6.285, 2.378, 12.584]]}, "structure_after_r2SCAN": {"cell_angstrom": [10.5, 10.5, 29.0], "elements": "Si O Si O O O O O O Si O O Si O O O Si O O O Si O O O Si O O O O O Si O Si Si Si Si Si Si O O O O O Si Si O O O Si O O Si O Si Si O O Si O Si O O O O Si O O O O O Si O O O O Hf O O O O Hf O O Hf O Hf Hf O O O O O Hf O Hf O Hf O Hf Hf Hf O Hf O Hf O Hf O Hf O O Hf O O Hf O Hf O O O O O O Hf Hf Hf Hf O O O O Hf O O O O O O O O O Hf O O Sc O Zr Sc O Zr O O Sc O O Sc O O Zr O O O Zr O O O", "tags": "1101011001111011100000001111101011110001110010010010100110011011100100011222211212221212111121121112121222112221121122111211122112222222111122121111111111111111111111", "positions_angstrom": [[7.798, 2.819, 11.984], [7.955, 2.203, 10.476], [9.562, 9.841, 6.606], [0.792, 9.146, 16.258], [8.583, 8.67, 5.998], [8.983, 2.426, 12.96], [1.161, 1.551, 12.221], [3.155, 3.699, 8.161], [9.185, 4.072, 5.901], [3.823, 5.743, 11.629], [2.424, 0.267, 10.154], [10.338, 9.744, 11.217], [7.78, 7.769, 9.736], [2.905, 9.26, 7.893], [4.262, 8.889, 10.094], [2.534, 5.11, 15.195], [2.788, 9.296, 9.526], [1.441, 1.63, 7.596], [7.373, 2.01, 6.08], [2.531, 6.176, 7.611], [7.741, 3.559, 6.532], [5.068, 5.57, 7.89], [2.299, 7.861, 5.67], [6.284, 1.317, 8.352], [2.154, 1.661, 10.94], [1.511, 2.764, 9.924], [9.389, 7.87, 9.707], [3.926, 4.351, 19.447], [5.534, 0.556, 10.786], [8.574, 0.166, 7.623], [5.495, 9.457, 11.021], [7.752, 3.458, 8.188], [1.835, 8.671, 15.136], [6.928, 2.532, 9.24], [3.33, 4.06, 14.189], [5.181, 2.027, 11.271], [7.122, 0.737, 7.096], [2.515, 6.272, 5.993], [0.587, 4.054, 7.616], [2.113, 9.758, 13.966], [3.237, 4.588, 12.664], [3.454, 5.505, 10.057], [2.121, 0.061, 5.692], [1.067, 1.28, 6.028], [6.991, 5.793, 11.553], [4.037, 5.784, 5.516], [10.129, 0.573, 5.693], [1.594, 8.267, 9.955], [3.575, 5.255, 8.445], [0.416, 9.106, 7.117], [5.432, 5.594, 11.801], [7.108, 8.424, 6.697], [7.774, 4.436, 11.933], [5.492, 5.781, 6.33], [1.964, 9.177, 6.567], [6.934, 8.854, 10.588], [5.291, 9.228, 12.592], [1.657, 3.068, 8.333], [7.347, 8.009, 8.256], [1.131, 5.876, 15.091], [7.321, 6.241, 10.05], [6.373, 9.893, 6.537], [3.346, 7.135, 12.234], [1.383, 7.318, 14.391], [0.125, 8.27, 10.664], [0.985, 2.749, 5.318], [1.237, 5.369, 5.445], [5.627, 3.08, 10.086], [6.233, 7.219, 6.064], [6.572, 4.59, 6.004], [0.334, 4.105, 6.016], [10.518, 7.22, 11.921], [7.452, 3.491, 15.888], [2.156, 8.219, 21.495], [0.393, 3.286, 23.31], [3.905, 7.106, 21.782], [5.65, 5.699, 21.296], [9.552, 8.975, 14.066], [3.334, 8.458, 15.73], [7.409, 0.479, 23.247], [9.014, 10.111, 15.712], [3.901, 3.29, 23.308], [0.399, 0.477, 23.253], [3.898, 1.855, 21.784], [1.908, 1.306, 17.286], [0.405, 7.103, 21.788], [8.898, 5.51, 19.227], [7.396, 3.289, 23.306], [5.74, 4.251, 17.528], [7.268, 4.32, 19.574], [8.3, 6.214, 17.438], [0.229, 6.202, 16.413], [9.147, 4.438, 22.883], [0.012, 3.325, 15.798], [5.547, 5.441, 19.191], [2.143, 0.442, 21.298], [9.21, 0.023, 19.208], [1.17, 4.002, 18.574], [7.252, 3.008, 17.963], [2.146, 4.438, 22.884], [2.107, 0.435, 19.164], [5.648, 2.97, 21.488], [0.721, 8.114, 18.095], [3.897, 5.73, 23.25], [0.394, 1.852, 21.781], [3.911, 8.538, 23.31], [7.281, 8.144, 17.842], [0.346, 1.587, 19.571], [5.65, 4.44, 22.878], [7.404, 8.538, 23.308], [5.655, 8.222, 21.487], [3.956, 7.907, 17.625], [9.161, 3.851, 17.97], [9.148, 5.698, 21.303], [2.304, 5.387, 19.24], [5.369, 9.258, 18.04], [9.158, 9.691, 22.879], [9.158, 8.22, 21.495], [3.937, 1.176, 19.59], [2.298, 6.707, 17.708], [7.412, 9.624, 19.326], [0.409, 8.535, 23.316], [5.655, 6.728, 17.414], [5.786, 0.415, 19.074], [0.304, 2.53, 17.602], [7.4, 1.854, 21.777], [5.657, 9.688, 22.878], [7.397, 6.887, 19.668], [4.043, 6.964, 19.594], [5.652, 0.446, 21.296], [7.396, 5.731, 23.255], [7.404, 7.106, 21.783], [3.901, 0.479, 23.252], [2.146, 2.966, 21.498], [9.153, 0.445, 21.292], [2.141, 5.694, 21.3], [0.488, 9.561, 19.517], [4.396, 0.882, 15.105], [7.431, 1.646, 19.587], [7.508, 8.861, 16.063], [0.399, 5.727, 23.26], [2.156, 9.688, 22.884], [9.258, 1.039, 17.427], [9.147, 2.973, 21.49], [0.234, 2.71, 13.808], [-0.057, 5.23, 14.122], [9.287, 7.068, 13.436], [0.322, 10.307, 12.955], [6.094, 1.456, 17.315], [6.058, 5.374, 15.676], [2.58, 9.191, 18.353], [5.064, 6.606, 14.664], [2.472, 0.993, 15.266], [4.845, 3.8, 14.784], [7.638, 6.981, 12.449], [4.223, 8.086, 13.666], [3.608, 2.151, 11.553], [2.381, 2.747, 14.34], [6.072, 1.836, 15.153], [9.298, 8.838, 17.865], [0.167, 0.925, 14.715], [7.895, 5.894, 14.827], [9.142, 4.865, 15.99], [0.272, 6.65, 19.532], [7.66, 0.769, 14.908], [6.25, 2.346, 12.55]]}, "run_times": ["melt and quench of 2 cells with the learned potential PET-MAD, 64 runs (166 atoms): 2,042 to 5,586 s each on 4 vCPUs (AMD EPYC, Intel Xeon).", "r²SCAN relaxation, 128 runs (166 atoms): 121 to 901 s each on 16 vCPUs (AMD EPYC, Intel Xeon).", "HSE06 single point, 4 runs (166 atoms): 577 to 1,641 s each on 16 vCPUs (AMD EPYC, Intel Xeon)."]}